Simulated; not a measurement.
{"formula": "Sr2MgRh4As3", "space_group": "P-4m2", "property": "Bader charges", "method": {"name": "r²SCAN, with Bader's analysis of the density", "program": "our DFT code", "known_error": "In our tests on over 100 crystals, our DFT code's and VASP's mean charges of an element differed by 0.01 e in the median, and by about 0.3 e at most, in perchlorates, where our DFT code's match a calculation with all the electrons."}, "notes": ["Sites are numbered by element in the order of the structure's list, and are given only where an element's atoms differ by 0.05 e or more.", "A Bader charge is not an oxidation state: in a salt it's usually smaller, and in an alloy it also counts how the atoms share the space.", "Our own script averages the atoms' charges, and gives any maximum of the density on a bond between two like atoms of a non-metal or metalloid to those atoms.", "Electrons between the atoms, as in an electride, count as an atom's unless the density has a maximum there."], "values": {"mean_charges_e": {"Sr": 1.37, "Mg": 1.54, "Rh": -0.73, "As": -0.46}, "charges_of_unlike_sites_e": {"Rh1": -0.31, "Rh2": -0.33, "Rh3": -1.13, "As1": -0.73, "As2": -0.32}, "mean_basin_volumes_Å3": {"Sr": 17.2, "Mg": 6.0, "Rh": 21.6, "As": 20.1}}, "structure": {"cell": {"a": 4.206, "c": 10.582}, "sites": [["Sr", "2g", 0, 0.5, 0.2512], ["Mg", "1a", 0, 0, 0], ["Rh", "1c", 0.5, 0.5, 0.5], ["Rh", "1d", 0, 0, 0.5], ["Rh", "2g", 0, 0.5, 0.8601], ["As", "1b", 0.5, 0.5, 0], ["As", "2g", 0, 0.5, 0.6302]], "relaxed_in": "r²SCAN", "starting_structure": "a calculated one from the Alexandria database"}, "ground_state": {"method": "r²SCAN", "program": "our DFT code", "energy_above_hull_meV_per_atom": 41, "magnetic_order": "none"}, "run_times": {"this_property": ["Our DFT code, r²SCAN single point with Bader charges (10 atoms, 486 k-points): 36 s on 4 vCPUs (AMD EPYC)."]}}